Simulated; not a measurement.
{"formula": "Cs", "space_group": "Im-3m", "property": "surface energy and work function", "of": {"face": "(2 1 1)", "termination": "half a plane of Cs, with Cs at 2.56 Å beneath it as cut"}, "method": {"name": "r²SCAN on a slab", "program": "dft", "known_error": "In our r²SCAN tests, work functions were 0.2 eV too low on average and up to 0.7 (37 faces of 16 crystals), and five elements' mean surface energies within 21% of measurement; compounds' are untested."}, "notes": ["The surface stress is rough: in our test on one face of a metal, it went from 0.8 to 1.9 N/m with the mesh and the thickness.", "The cut leaves half of one plane on each side, and a face that ends in a whole plane can have very different values. The measurements needn't be of this ending.", "The cut breaks 8.3 Cs–Cs (5.43 Å) bonds per nm², for the two new faces together.", "The slab is bare and stoichiometric. A learned potential (PET-OMat) chose its cut and starting positions, from which r²SCAN relaxed it, with its middle held. A reconstruction may have been missed, and no other thickness was tried."], "caution": "Some of these results are doubtful; see the notes after them.", "values": {"surface_energy_J_per_m2": 0.079, "work_function_eV": 1.98, "tensile_surface_stress_averaged_over_directions_N_per_m": 0.0, "outer_atoms_move_out_from_slab_middle_A": {"Cs": -0.09}}, "measured": ["The measured work function is 1.92 eV, at 300 K, by Fowler's photoelectric method, on a polycrystal (Alchagirov et al., 2006).", "A measured value depends on the face, and on how clean and flat the surface was.", "Measured on Cs (Im-3m): work function 1.94 eV (mean of literature values).", "Measured on Cs (Im-3m): work function 1.95 eV (approximate, UPS).", "Measured on Cs (Im-3m): work function 2.14 eV (thermionic)."], "structure": {"cell": {"a": 6.276}, "sites": [["Cs", "2a", 0, 0, 0]], "relaxed_in": "r²SCAN", "starting_structure": "a measured one from the Crystallography Open Database", "slab": {"atoms": 12, "thickness_A": 15.4, "surface_cell": {"a": 5.43, "b": 17.75, "gamma": 90.0}}}, "ground_state": {"method": "r²SCAN", "program": "dft", "energy_above_hull_meV_per_atom": 0, "magnetic_order": "none"}, "notes_on_the_results": {"notes": ["The surface energy is so low that long-range dispersion forces, which r²SCAN lacks, may add much to it.", "The atoms of so soft a crystal can stay where the learned potential left them, with forces under the limit, so the outer atoms' moves are unsure.", "Another cut of this face gives 0.08 J/m².", "The remaining notes are on the crystal's structure and ground state.", "Its volume ends 11% larger than in the measured structure from which it began, which is beyond the usual error."]}, "run_times": {"this_property": ["The learned potential PET-OMat, first guess at the structure, which DFT may not use (1 atom): 8 s on 4 vCPUs (AMD EPYC).", "The learned potential PET-OMat, screening and relaxations of candidate slabs, 3 runs (at most 112 atoms): from 20 s (1 face) to 31 s (7 faces) on 16 vCPUs (AMD EPYC), summing to 75 s.", "r²SCAN relaxation in a fixed cell, 2 runs (cell with vacuum, 2 steps): 28 s (4 atoms, 49 k-points) and 30 s (5 atoms, 36 k-points) on 4 vCPUs (Intel Xeon).", "r²SCAN relaxation in a fixed cell, 4 runs (cell with vacuum): from 16 s (6 atoms, 35 k-points, 2 steps) to 34 s (10 atoms, 18 k-points, 5 steps) on 16 vCPUs, summing to 96 s.", "r²SCAN single point, 7 runs: from 16 s (1 atom, 1,701 k-points) to 73 s (1 atom, 1,820 k-points) on 4 vCPUs, summing to 4.5 min.", "r²SCAN single point, 5 runs: from 7 s (6 atoms, 70 k-points, cell with vacuum) to 17 s (12 atoms, 40 k-points, cell with vacuum) on 16 vCPUs (AMD EPYC), summing to 65 s.", "Together these used 85 vCPU-minutes.", "These runs were for 6 cuts of its faces together."]}}